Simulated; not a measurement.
{"title": "On fluorinated rutile SnO₂(110), with 9.3 F per nm², one Sn atom takes 1 TMEDA", "sort": "ligand addition", "process": "A model of a step in thermal atomic layer etching. Materials and reagents are varied systematically, so this pair needn't be a known or workable etch.", "surface": "fluorinated rutile SnO₂(110), with 9.3 F per nm². The reacting atom is one of the top Sn atoms, chosen for its bonds to F. It starts with 5 O and 1 F as neighbours, of which 1 F is terminal.", "notation": "Each energy is that of its equation's right side less the left, so it's negative where energy is released. What isn't in square brackets is a gas. TMEDA is tetramethylethylenediamine.", "series": [{"series": "On fluorides and fluorinated surfaces, a metal atom takes 1 TMEDA", "what_changes": "the surface", "here": "fluorinated rutile SnO₂(110), with 9.3 F per nm²"}, {"series": "On fluorinated rutile SnO₂(110), with 9.3 F per nm², one Sn atom takes 1 of a neutral base", "what_changes": "the ligand", "here": "TMEDA"}], "method": {"slab": "The slab was cut from the bulk crystal, with 4 trilayers, of which the lowest 2 are held. Some of the top layer's O were each exchanged for two F, at places that were sought with the learned potential PET-MAD and ranked in r²SCAN+rVV10. Its back has the same ending, which is held too. For this record DFT relaxed all but the 78 held atoms of the slab's 156 (Sn₄₈O₈₄F₂₄), in a periodic cell of 11.71 by 11.71 Å at 70° (1.29 nm²) that is 35 Å high.", "dft": "Plane-wave PAW DFT in our DFT code, with a cutoff of 570 eV (around which the plane waves fade out), the Γ point alone, Gaussian smearing of 0.02 eV and a dipole correction. Each gas is one molecule in a box, at the same cutoff. Structures were converged on r²SCAN+rVV10's own forces, to 0.03 eV/Å unless a doubt says otherwise, by our optimiser, in which a learned potential only chooses the next point. Each energy is then a single point with a search for lower electronic states, magnetic ones included. The values in HSE06-D3(BJ), rev-vdW-DF2, RPBE and ωB97M-V are such single points on r²SCAN+rVV10's structures, and not those methods' own minima or saddles. RPBE has no dispersion term, so can put a state that dispersion binds, as it does a large adsorbed molecule, far too high.", "search": "Each changed surface was searched with the potential PET-MAD-S 1.6, learned from r²SCAN without spin, with D3(BJ) added, in 384 to 768 relaxations from random starts, short hot dynamics, ligands placed anew and hops of anions. Only forms in which every ligand is whole and bonded to the reacting atom, and no other metal atom has moved by over 1.6 Å, were counted. Those counts include a deeper search, from new starts and with more moves of anions, for the surface without its Sn atom and 4 F. The vacancy was also searched without the limit on moves, which gained 0.1 eV at most. More starts were then made from these states' forms and their relatives' (with other ligands, or more or fewer, on this slab or a like one), and most were first relaxed and ranked with a second learned potential. Such a start led DFT to the given form of [the surface with 1 TMEDA on its Sn atom]. This record's counts and times leave out that ranking, and the starts that weren't kept. Molecules' shapes and spins were searched with the learned potential OrbMol-v2. DFT relaxed the lowest one or few of each, and its own lowest is given. A lower form may exist."}, "known_errors": ["This sort of step hasn't been checked against measurements on surfaces.", "A search with twice the effort and another seed led DFT to a form of one of the changed surfaces over 0.1 eV lower in 11 of 46 repeated cases (by up to 1.33 eV). Those repeats were made without any deeper search. On halides, slabs with 1.5 to 2.1 times the atoms changed 12 cases' energies by 0.076 eV on average (2.1% of their mean size), and by at most 0.22. VASP, on the same structures and where it found the same total moments, changed 26 cases' energies by 0.035 eV on average (1.3% of their mean size), and by at most 0.18. A finer k-mesh changed 24 cases' energies by 0.007 eV on average (0.2% of their mean size), and by at most 0.08.", "With two or more ligands on the atom, one search alone can miss a far lower form. ", "Molecules and crystals passed our check of the changes between like cases, against measured or tabulated enthalpies, which include the vibrations that these energies lack. r²SCAN+rVV10's mean errors, with their shares of the enthalpies' mean size, were 0.17 eV (5%) for 19 sublimations of halides, 0.10 eV (9%) for 13 gaseous dimers and adducts, 0.31 eV (33%) for 9 gas reactions that each exchange two to four F for Cl (half of it from InF₃ alone) and 0.33 eV (35%) for 4 reactions that form gaseous acetylacetonates. In the first two groups its values mostly lie above the enthalpies. On r²SCAN+rVV10's structures the four shares were 4, 8, 50 and 52% in HSE06-D3(BJ); 11, 10, 39 and 46% in rev-vdW-DF2; 43, 42, 41 and 53% in RPBE; 4, 5, 35 and 24% in ωB97M-V.", "Energies are electronic ones, extrapolated to no smearing, with no zero-point, thermal or entropy terms and no spin–orbit coupling. They hold for this slab and coverage, and the slab's size wasn't varied for this case.", "These are differences between minima. No barrier was calculated, nor any decomposition of the ligands, and each gas is the one written molecule, though some would condense or form larger ones."], "doubts": ["Binding on this face changes with the number of layers. On the bare slab, split water is bound about 0.1 eV (6%) more weakly than with five or six.", "Some of these results are doubtful; see the notes after them."], "values": [{"quantity": "energy to take up the last ligand", "definition": "[the starting surface] + TMEDA → [the surface with 1 TMEDA on its Sn atom]", "eV": {"r²SCAN+rVV10": -0.89, "HSE06-D3(BJ)": -0.51, "rev-vdW-DF2": -0.93, "RPBE": 0.87}, "agreement": "The 3 methods with dispersion agree on the sign, and span 0.42 eV, or 47% of r²SCAN+rVV10's value. RPBE, without dispersion, has the opposite sign to r²SCAN+rVV10."}, {"quantity": "energy for the atom to leave with its ligands", "definition": "[the surface with 1 TMEDA on its Sn atom] → [the surface without its Sn atom and 4 F] + SnF₄(TMEDA)", "eV": {"r²SCAN+rVV10": 4.13, "HSE06-D3(BJ)": 3.85, "rev-vdW-DF2": 3.28, "RPBE": 0.35}, "agreement": "The 3 methods with dispersion agree on the sign, and span 0.85 eV, or 21% of r²SCAN+rVV10's value. RPBE, without dispersion, has the same sign as r²SCAN+rVV10."}, {"quantity": "energy for the atom to leave as its plain halide", "definition": "[the starting surface] → [the surface without its Sn atom and 4 F] + SnF₄", "eV": {"r²SCAN+rVV10": 5.96, "HSE06-D3(BJ)": 5.73, "rev-vdW-DF2": 4.69, "RPBE": 2.67, "ωB97M-V": 5.98}, "agreement": "The 4 methods with dispersion agree on the sign, and span 1.29 eV, or 22% of r²SCAN+rVV10's value. RPBE, without dispersion, has the same sign as r²SCAN+rVV10."}, {"quantity": "energy of the whole removal from this site", "definition": "[the starting surface] + TMEDA → [the surface without its Sn atom and 4 F] + SnF₄(TMEDA)", "eV": {"r²SCAN+rVV10": 3.24, "HSE06-D3(BJ)": 3.34, "rev-vdW-DF2": 2.34, "RPBE": 1.22, "ωB97M-V": 3.38}, "agreement": "The 4 methods with dispersion agree on the sign, and span 1.04 eV, or 32% of r²SCAN+rVV10's value. RPBE, without dispersion, has the same sign as r²SCAN+rVV10."}], "notes": ["In the search for the surface with 1 TMEDA on its Sn atom, the learned potential met a form 1.15 eV below the given one, in which a ligand was no longer bonded to the reacting atom, and which DFT didn't calculate. That form was passed over, so the state may be metastable.", "With 1 TMEDA, 1 of the surface's own F has gone to a new site, and that state's energy includes this, on which the methods can differ much."], "states": {"about": "All of these are r²SCAN+rVV10's, unless a key names another method. An atom's number is its place in the cell, and a bonded neighbour is any atom within about 1.3 times the sum of the covalent radii. Atoms' moments are Hirshfeld's. A slab's gap and edges are those of the whole thin slab at its k-points, surface states and underside included, so they aren't the material's own. Where a molecule has no bound empty level, its LUMO is a state of its box. The dipole is the whole cell's, and is positive where its positive end is on top. Numbers differ from state to state. Positions are those of the reacting atom, its ligands and their bonded neighbours, or of the atoms around a vacancy, with the vacuum along +z.", "each": [{"state": "the starting surface", "formula": "Sn₄₈O₈₄F₂₄", "bonded_neighbours_Å": {"Sn139": "F151 1.90, O109 2.09, O123 2.09, O131 2.09, O127 2.09, O121 2.09"}, "bonds_that_tie_it_to_the_surface_Å": {"Sn139": [2.09, 2.09, 2.09, 2.09, 2.09]}, "bader_charges_e": {"Sn139": 2.65}, "gap_eV": {"r²SCAN+rVV10": 2.17, "HSE06-D3(BJ)": 3.29}, "band_edges_from_the_vacuum_eV": {"r²SCAN+rVV10": {"highest_filled": -9.93, "lowest_empty": -7.76}, "HSE06-D3(BJ)": {"highest_filled": -10.93, "lowest_empty": -7.64}}, "dipole_e_Å": -0.01, "positions_Å": "O109 7.16 0.92 16.07; O121 9.24 0.74 18.04; O123 6.62 -1.09 18.04; O127 5.08 1.10 18.04; O131 7.70 2.94 18.04; Sn139 7.16 0.92 18.15; F151 7.16 0.92 20.05"}, {"state": "the surface with 1 TMEDA on its Sn atom", "formula": "Sn₄₈C₆H₁₆N₂O₈₄F₂₄", "other_starts_relaxed_by_dft_lie_higher_by_eV": [0.68, 0.68, 0.7], "bonded_neighbours_Å": {"Sn139": "O131 2.04, O123 2.07, O127 2.08, O121 2.09, O109 2.11, N157 2.44"}, "bonds_that_tie_it_to_the_surface_Å": {"Sn139": [2.04, 2.07, 2.08, 2.09, 2.11]}, "ligands'_bonds_to_metal_atoms_Å": ["TMEDA: N157–Sn139 2.44"], "rise_from_its_starting_place_Å": 0.07, "bader_charges_e": {"Sn139": 2.48, "N157": -1.07, "N162": -1.06, "sum over the ligands": 0.75}, "moments_muB": {"cell": 0.0, "N162": -0.3}, "gap_eV": {"r²SCAN+rVV10": 0.1, "HSE06-D3(BJ)": 0.18}, "band_edges_from_the_vacuum_eV": {"r²SCAN+rVV10": {"highest_filled": -5.29, "lowest_empty": -5.19}, "HSE06-D3(BJ)": {"highest_filled": -5.37, "lowest_empty": -5.19}}, "dipole_e_Å": 1.95, "positions_Å": "O109 7.18 0.90 16.11; O121 9.24 0.72 18.23; O123 6.61 -1.09 18.09; O127 5.09 1.10 18.13; O131 7.73 2.86 18.13; Sn139 7.16 0.90 18.22; N157 7.02 0.67 20.65; C158 5.79 1.38 21.12; C159 8.17 1.34 21.29; C160 7.04 -0.77 21.02; C161 6.48 -1.16 22.40; N162 6.42 -2.60 22.48; C163 7.64 -3.35 22.35; C164 5.18 -3.24 22.10; H165 5.85 2.41 20.80; H166 4.90 0.89 20.76; H167 5.80 1.37 22.22; H168 9.10 0.92 20.92; H169 8.10 1.19 22.37; H170 8.14 2.40 21.08; H171 8.07 -1.09 20.96; H172 6.45 -1.33 20.30; H173 7.11 -0.78 23.21; H174 5.47 -0.78 22.53; H175 7.89 -3.57 21.30; H176 8.47 -2.81 22.80; H177 7.53 -4.32 22.84; H178 5.28 -4.32 22.21; H179 4.37 -2.87 22.73; H180 4.91 -3.01 21.06"}, {"state": "TMEDA", "formula": "C₆H₁₆N₂", "bader_charges_e": {"N6": -1.03}}, {"state": "the surface without its Sn atom and 4 F", "formula": "Sn₄₇O₈₄F₂₀", "other_starts_relaxed_by_dft_lie_higher_by_eV": [0.21, 0.46], "bonded_neighbours_Å": {"O109": "Sn85 1.97, Sn90 1.98", "O121": "Sn135 1.94, Sn143 1.95", "O131": "Sn136 1.94, Sn143 1.95", "O123": "Sn139 1.95, Sn133 1.95", "O127": "Sn139 1.95, Sn134 1.95", "Sn139": "O123 1.95, O127 1.95, O110 2.01, O126 2.16, O129 2.16", "Sn143": "O131 1.95, O121 1.95, O111 2.01, O122 2.11, O132 2.11", "Sn133": "O123 1.95, O128 2.04, O117 2.05, O115 2.06, F144 2.09, F149 2.15"}, "gap_eV": {"r²SCAN+rVV10": 1.68, "HSE06-D3(BJ)": 2.74}, "dipole_e_Å": 1.01, "positions_Å": "O109 7.17 0.92 16.01; O121 9.44 0.78 18.42; O123 6.51 -1.29 18.44; O127 4.86 1.07 18.44; O131 7.81 3.11 18.42; Sn133 7.75 -2.73 18.02; Sn139 4.66 -0.83 18.03; Sn143 9.67 2.67 18.02"}, {"state": "SnF₄(TMEDA)", "formula": "SnC₆H₁₆N₂F₄", "bonded_neighbours_Å": {"Sn1": "F4 1.93, F2 1.93, F5 1.96, F3 1.96, N6 2.31, N11 2.31"}, "bader_charges_e": {"Sn1": 2.67, "F2": -0.74, "F3": -0.76, "F4": -0.74, "F5": -0.76, "N6": -1.08, "N11": -1.08}, "homo_lumo_gap_eV": {"r²SCAN+rVV10": 6.25, "HSE06-D3(BJ)": 7.21}, "positions_Å": "Sn1 9.44 7.75 7.36; F2 8.01 7.77 6.07; F3 10.19 9.46 6.78; F4 10.82 6.66 6.55; F5 8.71 6.28 8.43; N6 10.87 8.07 9.14; C7 11.02 6.84 9.95; C8 12.20 8.47 8.65; C9 10.26 9.17 9.93; C10 8.76 9.00 10.06; N11 8.10 9.02 8.74; C12 7.95 10.40 8.22; C13 6.75 8.41 8.83; H14 11.37 6.05 9.30; H15 11.74 7.02 10.75; H16 10.06 6.54 10.36; H17 12.60 7.66 8.04; H18 12.87 8.68 9.49; H19 12.10 9.35 8.02; H20 10.50 10.10 9.42; H21 10.72 9.21 10.93; H22 8.35 9.79 10.70; H23 8.53 8.04 10.52; H24 7.55 10.35 7.21; H25 7.27 10.96 8.87; H26 8.92 10.89 8.18; H27 6.13 8.98 9.51; H28 6.31 8.41 7.83; H29 6.85 7.38 9.17"}, {"state": "SnF₄", "formula": "SnF₄", "bonded_neighbours_Å": {"Sn1": "F5 1.88, F4 1.88, F2 1.88, F3 1.88"}, "bader_charges_e": {"Sn1": 2.72, "F5": -0.68}}]}, "notes_on_the_results": {"doubts": ["In the surface with 1 TMEDA on its Sn atom the gap has closed, or nearly, so electrons have probably moved in a way that this functional and cell describe poorly."]}, "run_times": ["r²SCAN+rVV10 relaxation in our DFT code, with the learned potential PET-MAD choosing the steps, 14 runs (151 to 180 atoms): 72 to 805 s each on 16 vCPUs (AMD EPYC, AMD EPYC 9755, Intel Xeon).", "r²SCAN+rVV10 single point in our DFT code, with a search for lower electronic states, 14 runs (151 to 180 atoms): 98 to 1,369 s each on 16 vCPUs (AMD EPYC, AMD EPYC 9755, Intel Xeon).", "search for low forms with the learned potential PET-MAD and D3(BJ), 5 runs (151 to 180 atoms): 2,344 to 8,257 s each on 16 vCPUs (AMD EPYC, Intel Xeon).", "search for low forms with the learned potential PET-MAD and D3(BJ) (156 atoms): 2,001 s on 32 vCPUs (Intel Xeon).", "rev-vdW-DF2 single point in our DFT code, with a search for lower electronic states, 4 runs (151 to 180 atoms): 67 to 309 s each on 16 vCPUs (AMD EPYC, AMD EPYC 9755, Intel Xeon).", "RPBE single point in our DFT code, with a search for lower electronic states, 4 runs (151 to 180 atoms): 55 to 261 s each on 16 vCPUs (AMD EPYC, AMD EPYC 9755, Intel Xeon).", "HSE06-D3(BJ) single point in our DFT code, with a search for lower electronic states (156 atoms): 15 s on one H200.", "ωB97M-V single point in our DFT code, with a search for lower electronic states (156 atoms): 35 s on one H200.", "HSE06-D3(BJ) single point in our DFT code, with a search for lower electronic states (180 atoms): 30 s on one H100.", "search for a molecule's low forms with the learned potential OrbMol-v2, 3 runs (5 to 29 atoms): 13 to 75 s each on 8 vCPUs (AMD EPYC).", "r²SCAN+rVV10 relaxation of a molecule in our DFT code, with the learned potential OrbMol-v2 choosing the steps, 3 runs (5 to 29 atoms): 15 to 60 s each on 16 vCPUs (AMD EPYC, Intel Xeon).", "r²SCAN+rVV10 single point of a molecule in our DFT code, with a search for lower electronic states, 2 runs (5 to 24 atoms): 35 to 62 s each on 8 vCPUs (AMD EPYC).", "rev-vdW-DF2 single point of a molecule in our DFT code, with a search for lower electronic states, 2 runs (5 to 24 atoms): 20 to 32 s each on 8 vCPUs (AMD EPYC).", "RPBE single point of a molecule in our DFT code, with a search for lower electronic states, 2 runs (5 to 24 atoms): 10 to 18 s each on 8 vCPUs (AMD EPYC).", "HSE06-D3(BJ) single point of a molecule in our DFT code, with a search for lower electronic states, 2 runs (5 to 24 atoms): 10 to 14 s each on one H200.", "ωB97M-V single point of a molecule in our DFT code, with a search for lower electronic states, 2 runs (5 to 24 atoms): 13 to 26 s each on one H200.", "HSE06-D3(BJ) single point in our DFT code, with a search for lower electronic states, 2 runs (151 atoms): 732 to 964 s each on 16 vCPUs (AMD EPYC, Intel Xeon).", "ωB97M-V single point in our DFT code, with a search for lower electronic states, 2 runs (151 atoms): 1,204 to 1,850 s each on 16 vCPUs (AMD EPYC, Intel Xeon).", "r²SCAN+rVV10 single point of a molecule in our DFT code, with a search for lower electronic states (29 atoms): 69 s on 16 vCPUs (AMD EPYC 9755).", "rev-vdW-DF2 single point of a molecule in our DFT code, with a search for lower electronic states (29 atoms): 37 s on 16 vCPUs (Intel Xeon 6975P-C).", "RPBE single point of a molecule in our DFT code, with a search for lower electronic states (29 atoms): 26 s on 16 vCPUs (AMD EPYC 9755).", "HSE06-D3(BJ) single point of a molecule in our DFT code, with a search for lower electronic states (29 atoms): 16 s on one H100.", "ωB97M-V single point of a molecule in our DFT code, with a search for lower electronic states (29 atoms): 26 s on one H100."]}